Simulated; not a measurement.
{"formula": "Mn3Ir4Al", "space_group": "Pmmm", "property": "orbital make-up of the electronic states", "method": {"name": "r²SCAN, with Löwdin's projections of the states", "program": "our DFT code", "known_error": "In our tests on 61 crystals, our DFT code and VASP agreed within 0.05 eV on a centre and 1 point on a share nine times in ten, but another choice of orbitals often changes a share by 10 to 60% of itself, and typically moves a centre by 0.1 eV, or by 0.3 for an early metal's d and 0.7 for a metal's p."}, "notes": ["Our DFT code projects the states on free atoms' orbitals, made orthogonal by Löwdin's method, and our own script averages over energy, so counts and shares are approximate.", "A shell's centre is the mean energy of the middle 80% of its filled states, over all its element's atoms, and its marks are the means around their 10% and 90% points. Its count includes its share of the bonds, so a formally empty shell has one too.", "Energies are from the Fermi level, and states are counted down to −12 eV, or −17 for Al 3p. A shell may have gaps between its marks, so its centre is a mean and needn't be a level. Weight in a distant band can pull a mark far out, and the centre too.", "Densities of states are of both spins, and are converged to about 5%, except beside narrow peaks and in dips. Those at the Fermi level are averaged over about 0.1 eV, so beside a steep edge they take in its tail.", "The rest of the states lies in shells that aren't named, such as most elements' outer s, or in no orbital, as between the atoms. Most metals' empty p shells aren't projected on, so their neighbours' counts and shares take in part of that weight.", "These states are calculated without spin–orbit coupling, which would split Ir 5d.", "The remaining notes are on the crystal's structure and ground state.", "r²SCAN can give a metal moments that are too large, or that the real one lacks, and can choose the wrong order.", "r²SCAN's large moments on Mn made several metals' volumes over 5% too large in our tests."], "caution": "The crystal's structure or ground state is in some doubt; see the notes after the results.", "structure": {"cell": {"a": 3.042, "b": 4.258, "c": 8.534}, "sites": [["Mn", "1a", 0, 0, 0], ["Mn", "2r", 0, 0.5, 0.2488], ["Ir", "1f", 0.5, 0.5, 0], ["Ir", "1h", 0.5, 0.5, 0.5], ["Ir", "2s", 0.5, 0, 0.2566], ["Al", "1c", 0, 0, 0.5]], "relaxed_in": "r²SCAN", "starting_structure": "a calculated one from the Alexandria database"}, "values": {"filled_shells": {"Mn 3d": {"electrons_per_atom": 5.5, "centre_eV": -2.95, "lower_mark_eV": -5.2, "upper_mark_eV": -1.1}, "Ir 5d": {"electrons_per_atom": 8.1, "centre_eV": -3.27, "lower_mark_eV": -5.6, "upper_mark_eV": -1.1}, "Al 3p": {"electrons_per_atom": 2.3, "centre_eV": -4.68, "lower_mark_eV": -7.9, "upper_mark_eV": -1.4}}, "states_at_the_fermi_level_per_eV_per_atom": 0.46, "mean_states_per_eV_per_atom_in_ranges_from_the_fermi_level": {"−1.5 to 0 eV": 0.77, "−0.3 to 0 eV": 0.46, "0 to 0.3 eV": 0.4, "0 to 1.5 eV": 0.46}, "shares_at_the_fermi_level_percent": {"Ir 5d": 59, "Mn 3d": 34, "Al 3p": 1, "the rest": 6}, "states_at_the_fermi_level_per_eV_per_atom_of_its_element": {"Mn 3d": 0.41, "Ir 5d": 0.54, "Al 3p": 0.044}}, "ground_state": {"method": "r²SCAN", "program": "our DFT code", "energy_above_hull_meV_per_atom": 41, "magnetic_order": "antiferromagnetic"}, "notes_on_the_results": {"notes": ["Within 1.5 eV of the Fermi level the density of states, per eV and atom and averaged over about 0.1 eV, is highest (1.41) at −1.45 eV. Within 1.5 eV of the Fermi level it is lowest (0.29) at +0.40 eV.", "The remaining notes are on the crystal's structure and ground state.", "The crystal's relaxation moved far from the starting structure."]}, "run_times": {"this_property": ["Our DFT code, r²SCAN single point with density of states (16 atoms, 288 k-points, 1,408-point k-mesh for the density of states, spin-polarised): 2.2 min on 16 vCPUs (AMD EPYC)."]}}